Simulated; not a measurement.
{"material": "amorphous SiO₂/largely crystalline HfO₂ with an oxide layer of C, at 10.9×10¹⁴ cations/cm²", "family": "thinner and thicker dipole layers between amorphous silica and largely crystalline hafnia", "design": {"dopant": "C", "codopant": null, "share": 50, "cations": 12}, "added_cations_1e14_per_cm2": {"C": 10.88}, "method": "Learned potentials made this structure. NEP89 quenched the two films, and PET-MAD relaxed them, and then, with every mass set to 25 u, melted the middle of the stack at 5000 K, held it at 3200 K for 4.5 ps, cooled it to 1400 K in 9 ps and then to 100 K, and relaxed it. r²SCAN at 500 eV (PAW, Γ point, dipole correction) then relaxed it for up to 12 steps, towards 0.12 eV/Å. Atoms tagged 0 stayed where the potentials put them, and those tagged 2 moved as one body. The undoped stacks' and crystalline oxides' values were calculated beforehand in the DFT code, with the same PAW files. A threshold shift is the vacuum step of a blank, which is the same stack with a layer of HfO₂, less this stack's. In trials with C alone, at eight cations a cell, no chain of bonds joined the silica to the hafnia in 12 of 16 cells. The shift of such a cell is that of two separate faces with the oxide between them, and not of a bonded gate stack. About half of the carbon was free CO₂. The blank's layer has as many cations as this one. What HSE06 adds to the blank is taken from a blank with eight. No cell was tested for whether bonds still join the silica to the hafnia.", "check_against_measurements": "At this dose the method failed its check. With La, Al and Y, mean shifts from the blank were 0.37 V off, where predicting no shift gives 0.29, though the three came out in the measured order. From the stack with no layer, which wasn't the check's zero, they were 0.20 V off. The measured values were interpolated or scaled from other doses, and the other elements and quantities are unchecked at this one. No measured shift was compared for C.", "limits": "There is no silicon channel, gate metal or fixed charge, and the layer was put at the interface by hand. The potentials have no explicit long-range electrostatics. PET-MAD's energies favour large dipoles more than r²SCAN's do, so it probably exaggerates differences between layers. The slab's free faces can set its gap. The melt's height is fixed by an assumed volume for each oxide, which the added thickness mostly repeats.", "note": "This is one small glass. Its step scatters from glass to glass by 0.6 to 1.2 V, depending on the layer, so only the mean of many is a prediction. A state's shares are as the DFT code divides it among the atoms, and another division would give other shares.", "zero_of_the_shifts": "The blank only adds HfO₂ to HfO₂, which should shift nothing, yet its vacuum step lies 0.41 ± 0.05 V from that of the stack with no layer, for an unknown cause. So the zero of these shifts is unsure by about that much, and those from the blank were mostly more negative than the measured ones.", "r2SCAN": {"vacuum_step_hafnia_less_silica_eV": 1.532, "slab_gap_eV": 1.988, "highest_filled_state_shares": {"O": 0.95, "Si": 0.0, "Hf": 0.05, "C": 0.0}, "lowest_empty_state_shares": {"O": 0.95, "Si": 0.05, "Hf": 0.0, "C": 0.0}, "threshold_shift_V": -3.454, "largest_force_left_eV_per_angstrom": 0.353, "dopants": {"C": {"effective_coordination_number": 1.83, "oxygen_bond_angstrom": 1.155, "share_of_its_oxygens_on_Si": 0.0, "share_of_its_oxygens_on_Hf": 0.09}}, "Si_O_Si_bridges": 46, "oxygens_on_one_Si": 3, "O_O_bonds": 2}, "structure_from_the_learned_potentials": {"cell_angstrom": [10.5, 10.5, 32.0], "elements": "O O O O O O Si O Si Si Si O O O O O Si Si Si O O O O O O Si Si Si O O O Si O O O O Si O O O O Si O O O O Si Si O O Si Si O O Si O O O O O Si Si Si Si O O O Si O O O Si O O Hf O O Hf Hf Hf O O O Hf O O O O Hf O O O Hf O O Hf O O O O Hf O Hf O O Hf O O O O O O Hf Hf Hf O Hf Hf O O O Hf Hf O Hf O O O Hf O Hf O O O O O O O O Hf Hf O O Hf O C O O O O C O C C O C C O O O O O C O O C O O O O C C C O O O C O O O", "tags": "010001100100101110101101100111011110100001101111011100001100000110101010222211121121122122122121222111221222211122111111122211121211212121222211111111111111111111111111111111111111", "positions_angstrom": [[2.609, 7.785, 8.112], [6.375, 6.579, 11.778], [5.663, 5.964, 8.329], [4.306, 8.141, 6.164], [8.296, 1.01, 6.001], [8.482, 8.422, 11.544], [7.648, 2.004, 11.701], [8.242, 5.737, 7.324], [5.286, 4.387, 8.263], [9.056, 4.375, 10.927], [10.488, 8.053, 6.278], [6.395, 3.799, 7.254], [3.69, 2.807, 11.694], [2.153, 3.563, 5.544], [5.071, 3.897, 9.79], [1.552, 9.965, 8.75], [3.737, 4.11, 10.7], [8.825, 5.439, 5.838], [1.299, 8.358, 8.83], [3.838, 4.085, 7.601], [1.428, 7.333, 16.352], [4.529, 8.265, 10.907], [0.274, 1.742, 5.834], [3.926, 5.534, 11.505], [6.296, 9.42, 12.581], [6.728, 1.001, 6.331], [0.624, 3.317, 6.078], [4.708, 9.159, 12.311], [7.777, 6.995, 9.563], [8.281, 2.91, 9.334], [6.477, 1.127, 7.959], [5.777, 0.205, 9.089], [10.468, 4.267, 10.207], [6.875, 9.953, 10.057], [4.371, 7.774, 13.185], [6.797, 8.0, 7.348], [1.023, 3.532, 9.225], [1.538, 8.068, 5.76], [9.853, 0.628, 8.028], [2.889, 5.972, 6.089], [6.051, 10.086, 5.907], [0.176, 8.999, 11.44], [4.792, 1.053, 10.045], [4.785, 4.361, 5.184], [4.06, 0.149, 12.341], [2.412, 4.162, 9.783], [4.651, 1.502, 11.592], [0.418, 0.509, 9.229], [9.567, 6.902, 5.54], [1.054, 1.946, 9.546], [7.483, 9.749, 11.544], [7.828, 6.928, 11.154], [9.976, 4.324, 5.508], [4.895, 9.647, 8.229], [7.15, 6.618, 8.141], [6.222, 2.207, 5.347], [10.275, 10.321, 10.562], [0.905, 7.986, 10.373], [7.487, 4.775, 5.075], [0.604, 3.731, 7.633], [3.409, 4.463, 6.067], [5.507, 8.925, 6.91], [6.265, 3.812, 5.633], [4.76, 6.877, 11.806], [0.432, 8.967, 12.933], [0.049, 7.833, 7.93], [7.894, 4.282, 9.728], [2.859, 7.511, 6.529], [8.895, 5.821, 11.632], [9.984, 9.557, 5.929], [8.25, 0.559, 12.102], [9.77, 0.587, 6.422], [8.85, 3.62, 24.911], [1.857, 8.871, 24.918], [7.1, 10.285, 25.396], [3.6, 1.225, 26.925], [0.119, 4.782, 23.238], [3.599, 0.776, 21.619], [1.852, 3.368, 22.75], [5.352, 2.372, 26.499], [1.844, 7.189, 21.248], [8.842, 1.935, 21.245], [3.605, 8.916, 26.876], [0.091, 0.782, 21.633], [8.84, 9.976, 21.301], [1.853, 6.149, 25.108], [7.103, 6.476, 26.92], [0.096, 7.497, 23.046], [7.102, 5.035, 25.395], [1.852, 3.621, 24.914], [0.887, 2.468, 12.76], [5.355, 3.618, 24.912], [3.601, 10.284, 25.4], [7.1, 7.495, 23.038], [8.852, 8.869, 24.914], [7.1, 6.024, 21.624], [0.103, 6.475, 26.923], [5.35, 0.898, 25.111], [7.102, 1.226, 26.921], [7.446, 2.038, 10.041], [0.093, 6.036, 21.628], [1.87, 4.73, 21.267], [8.851, 2.372, 26.496], [3.603, 3.667, 26.87], [3.605, 7.491, 23.035], [1.854, 7.62, 26.5], [1.852, 0.899, 25.11], [0.101, 1.227, 26.923], [3.604, 6.474, 26.921], [5.363, 1.941, 21.238], [8.85, 4.732, 21.315], [3.598, 4.782, 23.24], [0.102, 10.286, 25.399], [3.602, 5.035, 25.394], [8.851, 8.607, 22.759], [3.46, 6.59, 18.968], [5.35, 3.365, 22.753], [3.605, 6.032, 21.621], [1.431, 5.547, 14.874], [1.843, 1.942, 21.244], [5.331, 4.735, 21.284], [5.353, 7.621, 26.496], [1.852, 2.372, 26.498], [0.101, 8.917, 26.874], [5.352, 8.613, 22.756], [3.6, 10.025, 23.245], [7.087, 4.781, 23.24], [8.852, 0.896, 25.108], [1.85, 8.615, 22.762], [5.35, 8.869, 24.912], [7.099, 0.79, 21.638], [7.096, 10.028, 23.245], [5.353, 6.147, 25.106], [0.105, 10.023, 23.244], [7.1, 8.918, 26.871], [0.101, 2.254, 23.044], [7.102, 3.669, 26.872], [5.343, 9.982, 21.295], [0.099, 3.668, 26.87], [0.102, 5.036, 25.396], [8.853, 7.621, 26.499], [8.853, 6.148, 25.108], [1.865, 9.983, 21.298], [8.852, 3.359, 22.763], [7.22, 8.636, 18.506], [0.795, 4.859, 18.646], [1.41, 4.063, 18.088], [7.559, 2.987, 14.678], [10.485, 2.383, 15.672], [8.948, 7.565, 15.624], [3.267, 7.708, 18.687], [8.646, 3.224, 12.012], [7.192, 5.512, 18.08], [0.31, 0.576, 19.157], [7.087, 0.35, 19.178], [5.466, 6.83, 15.658], [6.463, 2.703, 14.938], [7.099, 2.252, 23.054], [6.101, 1.981, 12.206], [5.357, 7.191, 21.226], [0.592, 0.418, 18.086], [9.369, 9.821, 15.96], [7.156, 9.731, 18.846], [8.848, 7.183, 21.232], [3.078, 8.809, 18.416], [1.592, 1.927, 13.508], [2.308, 1.395, 14.244], [4.312, 2.826, 17.929], [0.154, 5.677, 19.175], [5.378, 2.395, 15.198], [9.707, 2.565, 16.504], [3.972, 1.927, 18.555], [1.425, 6.457, 15.587], [3.601, 2.247, 23.03], [8.955, 2.748, 17.373], [3.623, 1.001, 19.177], [9.176, 8.694, 15.769], [5.7, 5.855, 15.08], [7.158, 5.687, 19.195], [5.232, 7.787, 16.276]]}, "structure_after_r2SCAN": {"cell_angstrom": [10.5, 10.5, 32.0], "elements": "O O O O O O Si O Si Si Si O O O O O Si Si Si O O O O O O Si Si Si O O O Si O O O O Si O O O O Si O O O O Si Si O O Si Si O O Si O O O O O Si Si Si Si O O O Si O O O Si O O Hf O O Hf Hf Hf O O O Hf O O O O Hf O O O Hf O O Hf O O O O Hf O Hf O O Hf O O O O O O Hf Hf Hf O Hf Hf O O O Hf Hf O Hf O O O Hf O Hf O O O O O O O O Hf Hf O O Hf O C O O O O C O C C O C C O O O O O C O O C O O O O C C C O O O C O O O", "tags": "010001100100101110101101100111011110100001101111011100001100000110101010222211121121122122122121222111221222211122111111122211121211212121222211111111111111111111111111111111111111", "positions_angstrom": [[2.609, 7.785, 8.112], [6.299, 6.62, 11.731], [5.663, 5.964, 8.329], [4.306, 8.141, 6.164], [8.296, 1.01, 6.001], [8.384, 8.431, 11.582], [7.538, 2.015, 11.765], [8.242, 5.737, 7.324], [5.286, 4.387, 8.263], [8.997, 4.367, 10.961], [10.488, 8.053, 6.278], [6.395, 3.799, 7.254], [3.611, 2.828, 11.653], [2.153, 3.563, 5.544], [5.033, 3.908, 9.786], [1.553, 9.975, 8.723], [3.687, 4.141, 10.679], [8.825, 5.439, 5.838], [1.304, 8.371, 8.817], [3.838, 4.085, 7.601], [1.465, 7.561, 15.357], [4.434, 8.311, 10.883], [0.274, 1.742, 5.834], [3.873, 5.568, 11.465], [6.177, 9.502, 12.544], [6.728, 1.001, 6.331], [0.624, 3.317, 6.078], [4.598, 9.197, 12.295], [7.78, 6.994, 9.559], [8.175, 2.882, 9.383], [6.477, 1.127, 7.959], [5.764, 0.214, 9.094], [10.411, 4.183, 10.25], [6.866, 9.948, 10.033], [4.289, 7.801, 13.153], [6.797, 8.0, 7.348], [0.993, 3.536, 9.232], [1.538, 8.068, 5.76], [9.853, 0.628, 8.028], [2.889, 5.972, 6.089], [6.051, 10.086, 5.907], [0.247, 9.052, 11.421], [4.758, 1.025, 10.066], [4.785, 4.361, 5.184], [3.911, 0.176, 12.35], [2.364, 4.22, 9.756], [4.554, 1.51, 11.601], [0.428, 0.523, 9.215], [9.567, 6.902, 5.54], [1.082, 1.947, 9.527], [7.412, 9.758, 11.546], [7.775, 6.947, 11.157], [9.976, 4.324, 5.508], [4.895, 9.647, 8.229], [7.15, 6.618, 8.141], [6.222, 2.207, 5.347], [10.279, 10.338, 10.546], [0.943, 8.018, 10.37], [7.487, 4.775, 5.075], [0.604, 3.731, 7.633], [3.409, 4.463, 6.067], [5.507, 8.925, 6.91], [6.265, 3.812, 5.633], [4.687, 6.917, 11.775], [0.472, 8.994, 12.917], [0.049, 7.833, 7.93], [7.873, 4.274, 9.722], [2.859, 7.511, 6.529], [8.828, 5.823, 11.631], [9.984, 9.557, 5.929], [8.182, 0.57, 12.096], [9.77, 0.587, 6.422], [8.906, 4.32, 24.62], [1.913, 9.571, 24.627], [7.156, 10.984, 25.105], [3.656, 1.925, 26.634], [0.172, 5.482, 22.938], [3.657, 1.486, 21.344], [1.909, 4.072, 22.468], [5.408, 3.072, 26.208], [1.903, 7.908, 20.944], [8.906, 2.654, 20.946], [3.662, 9.616, 26.585], [0.152, 1.498, 21.348], [8.893, 10.689, 20.984], [1.909, 6.849, 24.817], [7.159, 7.175, 26.629], [0.154, 8.201, 22.754], [7.158, 5.734, 25.104], [1.909, 4.321, 24.623], [0.782, 1.599, 12.885], [5.411, 4.318, 24.621], [3.657, 10.984, 25.109], [7.158, 8.199, 22.755], [8.908, 9.569, 24.623], [7.158, 6.746, 21.36], [0.159, 7.175, 26.632], [5.406, 1.597, 24.82], [7.158, 1.926, 26.63], [7.259, 2.108, 10.114], [0.147, 6.754, 21.35], [1.925, 5.437, 20.978], [8.907, 3.072, 26.205], [3.659, 4.367, 26.579], [3.662, 8.194, 22.748], [1.91, 8.32, 26.209], [1.908, 1.599, 24.819], [0.157, 1.927, 26.632], [3.66, 7.173, 26.63], [5.42, 2.671, 20.929], [8.904, 5.451, 21.016], [3.653, 5.47, 22.943], [0.158, 10.986, 25.108], [3.658, 5.734, 25.104], [8.907, 9.324, 22.467], [3.591, 7.001, 18.826], [5.407, 4.077, 22.469], [3.666, 6.736, 21.351], [1.447, 6.168, 13.505], [1.902, 2.658, 20.943], [5.4, 5.458, 21.003], [5.409, 8.321, 26.205], [1.908, 3.072, 26.207], [0.157, 9.617, 26.583], [5.409, 9.327, 22.466], [3.661, 10.723, 22.941], [7.15, 5.478, 22.945], [8.908, 1.596, 24.817], [1.909, 9.321, 22.471], [5.406, 9.569, 24.621], [7.159, 1.51, 21.356], [7.156, 10.729, 22.939], [5.409, 6.846, 24.815], [0.158, 10.72, 22.937], [7.156, 9.618, 26.58], [0.158, 2.957, 22.756], [7.158, 4.368, 26.582], [5.406, 10.702, 20.99], [0.155, 4.368, 26.579], [0.158, 5.736, 25.105], [8.909, 8.321, 26.208], [8.909, 6.848, 24.818], [1.93, 10.695, 20.994], [8.91, 4.074, 22.473], [7.311, 9.41, 18.13], [0.964, 5.355, 18.568], [1.562, 4.468, 18.131], [7.385, 2.566, 14.821], [10.489, 3.335, 15.329], [8.805, 7.977, 14.818], [3.474, 8.12, 18.498], [8.543, 3.238, 12.052], [7.23, 6.043, 17.732], [0.429, 1.196, 18.884], [7.147, 1.117, 18.833], [5.055, 6.2, 15.371], [6.338, 2.206, 15.182], [7.156, 2.953, 22.761], [5.99, 1.959, 12.27], [5.416, 7.918, 20.93], [0.71, 0.993, 17.814], [9.304, 10.176, 15.382], [7.231, 10.495, 18.511], [8.905, 7.906, 20.934], [3.365, 9.21, 18.144], [1.346, 1.182, 13.815], [1.928, 0.791, 14.737], [4.826, 3.705, 17.991], [0.305, 6.269, 18.888], [5.299, 1.833, 15.534], [9.822, 3.376, 16.279], [4.309, 2.774, 18.435], [1.445, 6.887, 14.416], [3.661, 2.943, 22.741], [9.16, 3.429, 17.232], [3.762, 1.814, 18.821], [9.076, 9.075, 15.091], [5.279, 5.336, 14.621], [7.192, 6.377, 18.806], [4.83, 7.057, 16.118]]}, "run_times": ["melt and quench of 2 cells with the learned potential PET-MAD, 64 runs (180 atoms): 2,877 to 6,051 s each on 4 vCPUs (AMD EPYC, Intel Xeon).", "r²SCAN relaxation, 117 runs (180 atoms): 285 to 1,718 s each on 16 vCPUs (AMD EPYC, Intel Xeon).", "HSE06 single point, 3 runs (180 atoms): 545 to 676 s each on 16 vCPUs (AMD EPYC).", "r²SCAN relaxation, 4 runs (180 atoms): 902 to 1,943 s each on 16 vCPUs (AMD EPYC, Intel Xeon)."]}